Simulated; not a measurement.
{"property": "adsorption energy", "adsorbate": "Ti(OMe)4", "adsorbate_name": "tetramethoxotitanium", "adsorbate_formula": "C4H12O4Ti", "surface": "bare Ir(111)", "series": ["Adsorption of compounds of Ti on bare Ir(111), changing the ligands", "Adsorption of Ti(OMe)4 on the close-packed faces of bare metals, changing the metal"], "definition": "The energy of the slab with one adsorbate, less those of the relaxed clean slab and the free adsorbate, so that a negative one means binding. It has no zero-point, thermal or spin–orbit term.", "method": "Plane-wave PAW DFT, with a dipole correction and Gaussian smearing of 0.2 eV, extrapolated to none. r²SCAN+rVV10 relaxed the slabs at a cutoff of 570 eV with a shifted 2×2 mesh, and their energies are single points with a shifted 3×3 mesh. rev-vdW-DF2 and vdW-DF2 each relaxed the lowest structure and its references again, with no search of its own (so a looser form may be lower in it) and with the slab scaled to its own lattice, at 510 eV (570 for vdW-DF2). The free adsorbate is in a box, at Γ with 0.01 eV of smearing, relaxed from a conformer that the learned potential OrbMol chose. The DFT code's cutoffs are the middle of a smooth edge, and its single points have its search for lower electronic states. The slab's runs have no spin, and that with the adsorbate was tested for a magnetic state.", "slab": "The slab was cut from the bulk crystal, with 4 atomic layers. The lowest 2 are held at the bulk's places. Its cell has 64 Ir, and one adsorbate on one side, which is 0.98 per nm².", "search": "The learned potential PET-MAD with D3 and another learned potential proposed poses from 240 starts and 48 further moves. DFT took a few steps in 10 trials, and went on to relax 2. The search was for the whole molecule, and didn't look for its reactions, whose products may lie much lower. Starts were put in contact, so a barrier may lie between the gas and a structure here.", "known_errors": "Against 16 measured energies of NH₃ and small organic molecules on Cu, Ag, Au and Pt, r²SCAN+rVV10 failed our check. It missed them by 0.22 eV on average (31% of their mean), always binding too strongly, and changes between like cases by 0.22 eV (42%). The other methods' errors in the energies were 11% in rev-vdW-DF2, 34% in vdW-DF2 and 55% in RPBE (4 cases). None of those adsorbates had Ti. Against the RPA on its own structures, on Cu, Ru, Mo and TiN, r²SCAN+rVV10 bound molecules more strongly by 0.42 eV on average (44%, in 38 cases), and atoms and radicals by 0.45 eV (12%, in 17). rev-vdW-DF2 did so by 21% and 13%. In 70 random cases, two searches that were at least as thorough as this one differed by over 0.05 eV in five (by up to 1.2 eV, or about 50%), and in a sixth only one of them found a minimum with the molecule whole. So a lower structure is missed in a few per cent or more. In 25 cases, 1.3 to 2 times the area moved the energy by 0.02 eV on average (1%), and 0.19 at most. On ten metallic faces two more held layers moved CO's and O's energies by 0.06 eV on average (2%), and by 0.13 at most. ", "notes": ["The energies count from a single molecule, but its vapour can be largely dimers or larger clusters, from which it would bind less strongly."], "adsorption_energy_eV": {"r²SCAN+rVV10": -2.59, "rev-vdW-DF2": -1.98}, "log10_of_the_desorption_rate_per_s": {"about": "Only an estimate, which takes the binding energy for the barrier. Its prefactor of 1e16 per second is assumed, and could be off by two or three powers of ten. Each 0.1 eV of error in the energy is about another, and r²SCAN+rVV10 mostly binds too strongly, so the true rate is probably higher, and may lie outside the range. A reaction may come first.", "150 °C": {"r²SCAN+rVV10": -15, "range_over_the_functionals": [-15, 3]}, "300 °C": {"r²SCAN+rVV10": -7, "range_over_the_functionals": [-7, 6]}}, "in_r²SCAN+rVV10": {"geometry": {"about": "A bond here is a distance within 0.4 Å of the sum of two covalent radii, or 0.3 Å with H.", "binding": "Its Ti is bonded to 1 Ir of the surface; 3 of its O are each bonded to 1 Ir of the surface.", "bonds_to_the_surface": {"adsorbate Ti (which had bonds to 4 O) to surface Ir": {"ang": [2.43], "bond_index_ICOBI": [0.8]}, "adsorbate O (which had bonds to 1 C and 1 Ti) to surface Ir": {"ang": [2.09, 2.12, 2.13], "bond_index_ICOBI": [0.35, 0.32, 0.33]}}, "height_of_its_lowest_O_over_the_outermost_Ir_ang": 2.13, "its_most_changed_bonds_free_and_adsorbed_ang": {"Ti–O": [[1.804, 2.034], [1.804, 2.016], [1.804, 1.945], [1.804, 1.798]], "C–O": [[1.401, 1.42], [1.401, 1.416], [1.401, 1.416], [1.401, 1.409]]}, "largest_move_in_the_slab_but_for_H_ang": {"Ir": 0.12}, "shortest_distance_to_its_periodic_images_ang": 3.87}, "parts_of_the_energy_eV": {"straining_the_slab": 0.27, "straining_the_adsorbate": 2.75, "between_its_periodic_images_without_the_slab": -0.02, "joining_the_two_in_those_shapes": -5.59}, "rVV10's_term_within_the_whole_eV": -1.06, "bader_charges_e": {"net_on_the_adsorbate's_atoms": -0.07, "at_its_closest_bonds_before_and_after": {"adsorbate Ti (which had bonds to 4 O)": [2.26, 2.07], "adsorbate O (which had bonds to 1 C and 1 Ti)": [-1.17, -1.11], "surface Ir": [-0.07, -0.38]}}, "dipole_of_the_free_adsorbate_debye": 0.04, "work_function_clean_and_covered_eV": [5.63, 4.22], "d_band_centre_of_the_clean_site_from_the_fermi_level_eV": {"Ir": -2.32}, "other_relaxed_structures": [{"binding": "3 of its O are each bonded to 1 Ir of the surface.", "closest_bonds": ["adsorbate O (which had bonds to 1 C and 1 Ti) to surface Ir, 2.15 Å", "adsorbate O (which had bonds to 1 C and 1 Ti) to surface Ir, 2.15 Å"], "energy_from_the_same_zero_eV": -2.18}], "structure": {"about": "In Å, from the slab's nearest atom, with z along the outward normal.", "cell_ang": [[10.844, 0.0, 0.0], [-5.422, 9.391, 0.0], [0.0, 0.0, 31.0]], "adsorbate": ["Ti 2.24 0.84 2.14", "C 1.45 3.69 2.84", "O 1.23 2.50 2.10", "H 1.47 3.44 3.90", "H 2.41 4.15 2.56", "H 0.64 4.39 2.64", "C 2.89 -1.54 3.83", "O 2.77 -0.16 3.55", "H 3.76 -1.95 3.31", "H 2.00 -2.08 3.50", "H 3.02 -1.67 4.91", "C -0.66 0.29 2.97", "O 0.39 0.00 2.06", "H -1.47 -0.43 2.82", "H -1.04 1.31 2.80", "H -0.26 0.20 3.98", "C 4.99 1.94 2.93", "O 3.84 2.06 2.11", "H 5.59 1.06 2.65", "H 4.67 1.84 3.97", "H 5.61 2.84 2.82"], "nearest_atoms_of_the_slab": ["Ir 0.00 0.00 0.00", "Ir 1.31 2.45 -0.02", "Ir 4.08 2.35 0.02", "Ir 2.75 -0.04 -0.07", "Ir 2.72 4.75 -0.09", "Ir -0.02 4.74 -0.10", "Ir 5.44 -0.01 -0.09", "Ir -1.40 2.38 -0.09", "Ir 6.79 2.37 -0.09", "Ir -2.72 0.01 -0.08", "Ir 1.37 -2.36 -0.10", "Ir 4.06 -2.33 -0.09", "Ir 5.42 4.72 -0.09", "Ir -1.37 -2.34 -0.09", "Ir 1.35 7.06 -0.09"]}}, "as_the_other_functionals_relaxed_it": {"rev-vdW-DF2": {"lattice_longer_by_percent": 0.6, "bond_from_its_Ti_to_Ir_ang": 2.45}, "vdW-DF2": {"lattice_longer_by_percent": 4.0, "bond_from_its_Ti_to_Ir_ang": 2.52}}, "orbital_levels_from_the_vacuum_eV": {"about": "An empty level within 1.2 eV of the vacuum is left out.", "r²SCAN+rVV10": {"free_adsorbate": {"highest_filled": -6.44, "lowest_empty": -1.54}}}, "runs_below": "They are those on the slab with its adsorbate, and any that ran out of memory. The references' had like inputs, and are left out with their warnings. The first steps were stopped after six on purpose, which the DFT code can call a failure.", "run_times": ["run in the DFT code that needed more memory: 54 s on 8 vCPUs (AMD EPYC).", "relaxations with a learned potential, and not DFT (85 atoms): 35 s on one shared H100.", "search for poses with the learned potential PET-MAD-S 1.6.0 and D3 (85 atoms): 1,221 s on 16 vCPUs (Intel Xeon).", "r²SCAN+rVV10 first steps from several poses in the DFT code, 3 runs (85 atoms): 439 to 1,842 s each on 8 vCPUs (AMD EPYC, Intel Xeon).", "r²SCAN+rVV10 relaxation, 2 runs (85 atoms): 216 to 1,598 s each on 8 vCPUs (AMD EPYC, Intel Xeon).", "r²SCAN+rVV10 single point (85 atoms): 3,174 s on 16 vCPUs (Intel Xeon).", "r²SCAN+rVV10 single point (85 atoms): 830 s on 8 vCPUs (Intel Xeon).", "rev-vdW-DF2 relaxation (85 atoms): 1,240 s on 8 vCPUs (Intel Xeon).", "rev-vdW-DF2 single point (85 atoms): 120 s on 8 vCPUs (AMD EPYC).", "vdW-DF2 relaxation (85 atoms): 1,003 s on 8 vCPUs (Intel Xeon).", "vdW-DF2 single point (85 atoms): 134 s on 16 vCPUs (Intel Xeon)."]}